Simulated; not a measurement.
{"material": "LaPd₃ on 6H-SiC(0001)", "family": "contacts to silicon carbide", "design": {"semiconductor": "6H-SiC", "face": "(0001)", "contact": "LaPd3"}, "name": "LaPd₃ on 6H-SiC(0001)", "semiconductor": "6H-SiC", "semiconductor_face": "(0001)", "contact": "LaPd3", "contact_structure": "relaxed from COD 1523422", "contact_space_group": "Pm-3m", "spin": "none, so any magnetic order is left out", "terminating_element": null, "segregated_element": null, "method": "Periodic cells of alternating semiconductor and contact, each with two interfaces and its own orientation of the contact, which takes the strain. The learned potential PET-MAD chose each cell's endings and arrangement. Our DFT code then relaxed all but the semiconductor's middle in r²SCAN (PAW, 480 eV). A barrier joins r²SCAN's Fermi level to the bulk's HSE06 band edges through the electrostatic potential in that middle, with spin–orbit coupling in the valence edge. It is the named face's, and the interface energy is the mean of that face's and the opposite one's. The interface energy is against the bulk semiconductor and the strained contact, whose strain energy is the learned potential's, at the chemical potentials given, which are in the middle of any range that is left free, and against the pure element for any added atoms. That with no reservoir has each cell at the potentials that favour it least, of those that the two crystals allow. A relaxation has settled once its forces are under 0.12 eV/Å and the next step promises under 0.03 eV, or once they are under 0.35 eV/Å and two steps have gained under 0.03 eV.", "check_against_measurements": {"summary": "This method failed its comparison with measurements on such contacts. Against 8 published barriers of cleanly laid or reacted contacts on bare 6H-SiC, it was 0.39 eV off (root mean square), and 0.18 eV too high on average. Seven more, on oxygen-covered 3C-SiC, were 0.71 eV too low. Over all 15, the difference between two contacts was 0.51 eV off, which is worse than the 0.41 eV of predicting none, and had the right sign in only 12 of 23 pairs that differ by 0.2 eV or more. Most compounds, and interface energies, are unchecked. The calculated gaps are 0.11 to 0.14 eV under the measured ones in Hara's thesis (Kyoto University). So these values are this method's, and aren't known to be a real contact's.", "properties": {}}, "notes": ["with one cell, the barrier is that of the arrangement found, and another search could give a different one", "on this polar face the barrier is rough, as the potential's slope in the semiconductor's middle is followed in a straight line to the face", "every interface is clean and at 0 K; the search lets the outer 3 to 4 Å of each crystal mix, which for a reactive metal can take up most or all of the contact, as that may be only 11 Å thick", "the search is short and can miss the lowest arrangement, and the barriers have no image lowering or band bending", "the k-mesh is shifted to leave out the zone's centre, so states at a band's very edge aren't sampled; a negative barrier means that the Fermi level lies in the band, and its size is rough", "VASP supplied the band edges' small steps from the k-mesh to the true extrema, and the spin–orbit shift", "the search could add or remove outer atoms, so the element that meets the contact needn't be the one that usually ends this face"], "electron_barrier_eV": 1.14, "hole_barrier_eV": 1.76, "hse06_band_gap_eV": 2.91, "interface_energy_J_per_m2": 1.62, "interface_energy_with_no_reservoir_J_per_m2": 2.37, "values_are": "means over the cells", "cells_without_a_result": 0, "barrier_standard_error_eV": 0.27, "barrier_standard_error_is": "from the 0.27 eV by which such a contact's cells usually scatter", "chemical_potentials_against_the_elements_eV": {"Si": -0.36, "C": -0.36, "La": -1.66, "Pd": -0.55}, "cells": [{"contact_face": "(111)", "contact_strains_percent": [3.6, 3.6], "area_angstrom2": 32.8, "formula": "C28La5Pd18Si32", "electron_barrier_eV": 1.14, "hole_barrier_eV": 1.76, "interface_energy_J_per_m2": 1.62, "rough_electron_barrier_at_the_opposite_face_eV": 1.04, "k_mesh": [6, 6, 1], "largest_force_eV_per_angstrom": 0.111, "relaxation_settled": true, "thickest_mixed_layer_angstrom": 0.0, "contact_atoms": 23, "contact_atoms_over_3.6_angstrom_from_the_semiconductors": 16, "structure_from_the_learned_potential": {"lattice_angstrom": [[6.153, 0.0, 0.0], [-3.077, 5.329, 0.0], [1.513, -2.632, 33.207]], "species": ["La", "Pd", "Pd", "Pd", "Pd", "Pd", "Pd", "Si", "Si", "Si", "Si", "C", "C", "C", "C", "Si", "Si", "Si", "Si", "C", "C", "C", "C", "Si", "Si", "Si", "Si", "C", "C", "C", "C", "Si", "Si", "Si", "Si", "C", "C", "C", "C", "Si", "Si", "Si", "Si", "C", "C", "C", "C", "Si", "Si", "Si", "Si", "C", "C", "C", "C", "Si", "Si", "Si", "Si", "Si", "C", "C", "C", "C", "Si", "Si", "Si", "La", "Pd", "Pd", "Pd", "Pd", "Pd", "Pd", "La", "Pd", "La", "Pd", "Pd", "Pd", "La", "Pd", "Pd"], "cartesian_positions_angstrom": [[-0.006, 1.774, -13.523], [3.077, 1.898, -13.357], [1.635, 4.381, -13.36], [-1.644, 4.379, -13.358], [4.498, 0.819, -11.142], [1.66, 0.814, -11.146], [-0.002, 3.684, -11.138], [0.007, 1.767, -9.783], [1.807, 4.286, -9.726], [3.076, 2.083, -9.728], [-1.812, 4.282, -9.728], [-0.0, 1.775, -7.892], [3.076, 1.785, -7.863], [1.547, 4.436, -7.862], [-1.549, 4.435, -7.863], [3.075, -0.002, -7.27], [1.536, 2.663, -7.228], [-1.537, 2.662, -7.227], [-0.001, 0.001, -7.226], [-0.001, 0.004, -5.341], [4.617, 2.662, -5.342], [3.076, -0.0, -5.366], [1.534, 2.662, -5.342], [1.535, 4.442, -4.717], [3.076, 1.773, -4.717], [-1.536, 4.442, -4.717], [-0.0, 1.776, -4.708], [1.538, 4.441, -2.831], [3.077, 1.776, -2.831], [-1.538, 4.441, -2.831], [0.0, 1.776, -2.831], [0.0, 3.553, -2.204], [1.538, 0.888, -2.204], [3.077, 3.553, -2.204], [4.615, 0.888, -2.204], [0.0, 3.553, -0.317], [1.538, 0.888, -0.317], [3.077, 3.553, -0.317], [4.615, 0.888, -0.317], [0.0, 0.0, 0.314], [4.615, 2.664, 0.314], [3.077, 0.0, 0.314], [1.538, 2.664, 0.314], [0.0, 0.0, 2.206], [4.615, 2.664, 2.206], [3.077, 0.0, 2.206], [1.538, 2.664, 2.206], [0.0, 3.553, 2.831], [1.538, 0.888, 2.831], [3.077, 3.553, 2.831], [4.615, 0.888, 2.831], [-0.003, 3.555, 4.728], [1.538, 0.886, 4.727], [3.078, 3.555, 4.727], [4.616, 0.888, 4.705], [1.538, 4.451, 5.338], [3.086, 1.772, 5.335], [-1.539, 4.442, 5.376], [-0.009, 1.772, 5.336], [1.54, 2.663, 7.645], [-1.541, 4.446, 7.28], [3.101, 1.764, 7.224], [1.536, 4.469, 7.232], [-0.025, 1.766, 7.228], [-1.54, 2.671, 7.948], [-0.005, 5.332, 7.95], [-3.076, 5.332, 7.951], [1.504, 2.724, 10.55], [3.192, 0.119, 10.326], [4.593, 2.535, 10.325], [6.004, 0.114, 10.326], [3.06, 1.807, 12.78], [-0.035, 1.807, 12.789], [1.513, 4.493, 12.794], [-1.565, 4.477, 12.732], [-0.034, 3.593, 15.126], [4.585, 0.927, 15.126], [3.06, 3.596, 15.127], [1.511, 0.915, 15.126], [6.103, 0.046, 17.449], [1.509, 2.698, 17.565], [3.073, 0.048, 17.453], [4.586, 2.671, 17.453]]}, "structure_relaxed_in_r2scan": {"lattice_angstrom": [[6.153, 0.0, 0.0], [-3.077, 5.329, 0.0], [1.507, -2.623, 33.229]], "species": ["La", "Pd", "Pd", "Pd", "Pd", "Pd", "Pd", "Si", "Si", "Si", "Si", "C", "C", "C", "C", "Si", "Si", "Si", "Si", "C", "C", "C", "C", "Si", "Si", "Si", "Si", "C", "C", "C", "C", "Si", "Si", "Si", "Si", "C", "C", "C", "C", "Si", "Si", "Si", "Si", "C", "C", "C", "C", "Si", "Si", "Si", "Si", "C", "C", "C", "C", "Si", "Si", "Si", "Si", "Si", "C", "C", "C", "C", "Si", "Si", "Si", "La", "Pd", "Pd", "Pd", "Pd", "Pd", "Pd", "La", "Pd", "La", "Pd", "Pd", "Pd", "La", "Pd", "Pd"], "cartesian_positions_angstrom": [[0.006, 1.773, -13.561], [3.081, 1.899, -13.376], [1.64, 4.381, -13.375], [-1.646, 4.372, -13.374], [4.497, 0.823, -11.138], [1.649, 0.823, -11.132], [-0.004, 3.685, -11.136], [0.0, 1.774, -9.786], [1.791, 4.295, -9.728], [3.077, 2.071, -9.725], [-1.796, 4.291, -9.724], [-0.001, 1.775, -7.892], [3.078, 1.79, -7.856], [1.551, 4.432, -7.857], [-1.551, 4.431, -7.856], [3.077, -0.001, -7.282], [1.536, 2.661, -7.224], [-1.535, 2.661, -7.223], [0.0, 0.002, -7.225], [-0.0, 0.004, -5.337], [4.619, 2.661, -5.335], [3.076, -0.001, -5.367], [1.534, 2.661, -5.337], [1.534, 4.442, -4.721], [3.077, 1.771, -4.721], [-1.535, 4.442, -4.721], [-0.0, 1.775, -4.709], [1.538, 4.441, -2.831], [3.077, 1.776, -2.831], [-1.538, 4.441, -2.831], [0.0, 1.776, -2.831], [0.0, 3.553, -2.204], [1.538, 0.888, -2.204], [3.077, 3.553, -2.204], [4.615, 0.888, -2.204], [0.0, 3.553, -0.317], [1.538, 0.888, -0.317], [3.077, 3.553, -0.317], [4.615, 0.888, -0.317], [0.0, 0.0, 0.314], [4.615, 2.664, 0.314], [3.077, 0.0, 0.314], [1.538, 2.664, 0.314], [0.0, 0.0, 2.206], [4.615, 2.664, 2.206], [3.077, 0.0, 2.206], [1.538, 2.664, 2.206], [0.0, 3.553, 2.831], [1.538, 0.888, 2.831], [3.077, 3.553, 2.831], [4.615, 0.888, 2.831], [-0.003, 3.555, 4.724], [1.538, 0.887, 4.723], [3.079, 3.555, 4.723], [4.615, 0.888, 4.706], [1.538, 4.449, 5.34], [3.084, 1.773, 5.336], [-1.539, 4.442, 5.376], [-0.008, 1.773, 5.337], [1.539, 2.662, 7.586], [-1.54, 4.444, 7.264], [3.104, 1.763, 7.235], [1.538, 4.469, 7.242], [-0.026, 1.763, 7.236], [-1.537, 2.681, 7.962], [-0.013, 5.324, 7.963], [-3.064, 5.324, 7.971], [1.51, 2.72, 10.497], [3.193, 0.119, 10.331], [4.593, 2.533, 10.332], [5.994, 0.118, 10.338], [3.044, 1.818, 12.769], [-0.024, 1.815, 12.77], [1.512, 4.48, 12.774], [-1.565, 4.479, 12.758], [-0.028, 3.592, 15.13], [4.588, 0.929, 15.114], [3.043, 3.589, 15.13], [1.51, 0.933, 15.129], [6.103, 0.051, 17.443], [1.504, 2.706, 17.596], [3.07, 0.057, 17.443], [4.582, 2.675, 17.444]]}}], "notes_on_the_results": {"notes": ["the search could add or remove atoms at the chemical potentials given, as if from a reservoir, and the interface energy includes what that gained; had the two crystals been their only source, with pure elements left over, the same cells would give 2.37 J/m², or less if those elements reacted in turn"]}, "run_times": ["structure search with the learned potential PET-MAD (83 atoms): 557 s on 16 vCPUs (AMD EPYC).", "r²SCAN relaxation in our DFT code (83 atoms): 92 s on 16 vCPUs (AMD EPYC).", "r²SCAN single point in our DFT code (83 atoms): 276 s on 16 vCPUs (Intel Xeon)."]}